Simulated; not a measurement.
{"formula": "BaTeO3", "space_group": "P2_1", "property": "relaxed structure and formation energy", "method": {"name": "r²SCAN", "program": "dft", "known_error": "On oxides and halides in our tests, it missed measured formation enthalpies by 0.07 eV per atom and volumes by 1% on average. Its competing phases and elements may have used any of our builds. Put on one zero, their energies agreed within 0.13 meV per atom in nine of ten, but about one magnetic run in fifty ended in another state."}, "notes": ["A learned potential took the relaxation's first steps, and DFT finished it. No distortion of lower symmetry was looked for, except any that an order of spins or orbitals brings, so the crystal may be unstable against one.", "The values with spin–orbit coupling rest on a further run, with no atom moved. All the others leave it out.", "The hull is built from a list of measured and predicted phases of these elements, in the same method. Most of those were relaxed by a learned potential and then loosely by DFT, which in a few left the potential's cell as it was.", "A label such as Ba1 counts that element's sites, in the structure's order.", "The formation energy is relative to bcc Ba, trigonal Te and O₂ molecules.", "The gap in r²SCAN is typically 20 to 30% too narrow, by our tests."], "values": {"formation_energy_eV_per_atom": -2.076, "energy_above_hull_meV_per_atom": 21, "cohesive_energy_eV_per_atom": 4.64, "band_gap_eV": 4.15, "gap_is_direct": false, "least_direct_gap_eV": 4.26, "density_g_per_cm3": 4.43, "volume_Å3_per_atom": 23.45, "magnetic_order": "none", "formation_energy_with_spin_orbit_eV_per_atom": -2.066, "band_gap_with_spin_orbit_eV": 4.13, "least_direct_gap_with_spin_orbit_eV": 4.23, "dimensions_of_bonding": 3, "is_polar": true, "nearest_neighbours_Å": {"Te–O": 1.86, "Ba–O": 2.57}, "neighbours": {"Ba1": "8 O at 2.68 to 2.94 Å [1 more O at 3.49 Å]", "Ba2": "8 O (7 at 2.62 to 2.93 and 1 at 3.33 Å)", "Ba3": "7 O at 2.57 to 3.18 Å", "Te1, Te2 and Te3": "3 O at 1.86 to 1.89 Å [TeO₃ trigonal pyramid]", "O1": "1 Te at 1.87 Å and 3 Ba (1 at 2.69, 1 at 2.83 and 1 at 3.18 Å)", "O2 and O5": "1 Te at 1.86 Å and 2 Ba at 2.62 to 2.92 Å", "O3, O4, O6 and O8": "1 Te at 1.87 to 1.89 Å and 3 Ba at 2.57 to 2.94 Å", "O7": "1 Te at 1.86 Å and 2 Ba at 2.68 and 3.33 Å", "O9": "1 Te at 1.87 Å and 2 Ba at 2.59 and 2.95 Å"}, "shortest_distances_of_other_pairs_Å": {"Ba–Te": 3.64}, "lowest_mixture_of_other_formulas": [{"formula": "Ba3Te4O11", "space_group": "P-1", "share_of_atoms": 0.753, "formation_energy_eV_per_atom": -1.95, "structure_is_from": "the Materials Project"}, {"formula": "Ba3TeO6", "space_group": "P-1", "share_of_atoms": 0.233, "formation_energy_eV_per_atom": -2.497, "structure_is_by_analogy": true}, {"formula": "BaTe2", "space_group": "I4/mcm", "share_of_atoms": 0.014, "formation_energy_eV_per_atom": -1.43, "structure_is_from": "the Materials Project"}], "energy_above_that_mixture_meV_per_atom": -6}, "measured": ["Measured on BaTeO3 (P21/m): band gap 3.7 eV (powder, diffuse reflectance).", "Measured on BaTeO3 (P21/m): smallest direct gap 3.8 eV (powder, diffuse reflectance).", "Measured on BaTeO3 (P21/m): volume 18.76 Å³/atom (diffraction)."], "structure": {"cell": {"a": 9.607, "b": 6.196, "c": 12.447, "beta": 108.26}, "sites": [["Ba", "2a", 0.0057, 0.0025, 0.3658], ["Ba", "2a", 0.0181, 0.5337, 0.1185], ["Ba", "2a", 0.3044, 0.5, 0.4511], ["Te", "2a", 0.219, 0.0044, 0.6649], ["Te", "2a", 0.2793, 0.5933, 0.957], ["Te", "2a", 0.3268, 0.0354, 0.2577], ["O", "2a", 0.0355, 0.057, 0.6819], ["O", "2a", 0.1563, 0.3624, 0.9583], ["O", "2a", 0.1706, 0.7772, 0.5611], ["O", "2a", 0.1821, 0.2382, 0.2559], ["O", "2a", 0.1906, 0.7906, 0.0279], ["O", "2a", 0.1945, 0.2275, 0.5573], ["O", "2a", 0.1995, 0.6849, 0.8078], ["O", "2a", 0.228, 0.7968, 0.2902], ["O", "2a", 0.447, 0.1061, 0.4032]], "relaxed_in": "r²SCAN", "before_relaxation": {"source": "a calculated one from the Alexandria database", "space_group": "P2_1", "cell": {"a": 9.994, "b": 6.273, "c": 12.66, "beta": 109.46}, "sites": [["Ba", "2a", 0.004, 0, 0.3664], ["Ba", "2a", 0.0193, 0.5363, 0.1197], ["Ba", "2a", 0.3053, 0.4996, 0.4585], ["Te", "2a", 0.2185, 0.0017, 0.6679], ["Te", "2a", 0.2724, 0.5898, 0.9619], ["Te", "2a", 0.3175, 0.04, 0.2624], ["O", "2a", 0.0434, 0.0634, 0.6876], ["O", "2a", 0.1535, 0.3594, 0.9656], ["O", "2a", 0.1652, 0.7756, 0.5628], ["O", "2a", 0.1773, 0.2414, 0.2646], ["O", "2a", 0.1837, 0.7924, 0.0268], ["O", "2a", 0.1967, 0.2251, 0.5611], ["O", "2a", 0.2014, 0.6707, 0.81], ["O", "2a", 0.2268, 0.799, 0.2984], ["O", "2a", 0.4465, 0.1153, 0.4046]]}}, "notes_on_the_results": {"notes": ["Through its 8 O, Ba1 shares a face with 1 Ba, edges with 6 Ba and 3 Te, and corners with 2 Te. Through its 8 O, Ba2 shares a face with 1 Ba, edges with 4 Ba and 2 Te, and corners with 4 Te. Through its 7 O, Ba3 shares faces with 2 Ba, edges with 2 Ba and 1 Te, and corners with 2 Ba and 5 Te. Through its 3 O, Te1 shares edges with 2 Ba, and corners with 5 Ba. Through its 3 O, Te2 shares edges with 2 Ba, and corners with 2 Ba. Through its 3 O, Te3 shares edges with 2 Ba, and corners with 4 Ba.", "The crystal lies 21 meV per atom above another structure of this formula, a measured one (COD 1524714) in space group P2_1/m. That structure has a formation energy of −2.097 eV per atom and 18.8 Å³ per atom, and is listed with 10 atoms in its primitive cell. On its own mesh of k-points, that structure's gap is 3.2 eV in r²SCAN.", "No moments survive from a start with parallel spins.", "The band gap is indirect, from the zone-boundary point k = (0, 0, 0.5) to a point near k = (0.48, 0.44, −0.49). The least direct gap lies at a point near k = (0.5, 0.33, −0.5). Here k is in the reciprocal axes of the conventional cell."]}, "run_times": {"relaxation_and_ground_state": ["The learned potential PET-MAD, first guess at the structure, which DFT may not use (30 atoms): 19 s on 4 vCPUs (AMD EPYC).", "r²SCAN single point, 2 runs (30 atoms): 13 s (18 k-points, spin-polarised) and 31 s (60 k-points) on 16 vCPUs (AMD EPYC).", "r²SCAN single point (30 atoms, 12 k-points): 21 s on 4 vCPUs (AMD EPYC).", "r²SCAN relaxation (30 atoms, 18 k-points, 10 steps): 26 s on 16 vCPUs (AMD EPYC).", "r²SCAN single point with band energies, 4 runs (30 atoms, 18 k-points): from 20 s (bands at 15 k-points) to 38 s (bands at 46 k-points) on 16 vCPUs (AMD EPYC), summing to 1.8 min.", "r²SCAN+SOC single point with band energies (30 atoms, 12 k-points, bands at 14 k-points): 51 s on 16 vCPUs (AMD EPYC).", "Together these used 64 vCPU-minutes."]}}